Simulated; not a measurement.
{"formula": "GeTe", "space_group": "R3m", "property": "relaxed structure and ground state", "method": {"name": "vdW-DF-cx", "program": "VASP 6.6.1", "in_general": "The crystal is relaxed with density functional theory in VASP, a plane-wave PAW code, using vdW-DF-cx, a nonlocal van der Waals functional, with spin. DFT starts from a learned potential's guess (PET-MAD or PET-OMat) where that lies near the starting structure, and from the starting structure too where the guess goes far. A few collinear magnetic orders are tried wherever a moment survives, and the relaxation keeps the starting symmetry unless such an order lowers it. All this is at 0 K, for perfectly ordered crystals, without zero-point energy, spin–orbit coupling or a Hubbard U. VASP gives the energies, forces and stresses, and our own optimiser moves the atoms and the cell, with the stress corrected for the finite cutoff.", "caveats": ["Spin–orbit coupling, which is left out, may narrow or close this gap. In our tests on 257 tellurides, pooled over methods from PBE and r²SCAN to hybrids and G₀W₀, it took 0.2 eV off the gap in the median, and up to 0.6."]}, "values": {"volume_Å3_per_atom": 26.64, "density_g_per_cm3": 6.24, "formation_energy_eV_per_atom": -0.104, "band_gap_eV": 0.45, "least_direct_gap_eV": 0.59, "magnetic_order": "none"}, "structure": {"cell": {"a": 4.179, "c": 10.567}, "sites": [["Ge", "3a", 0, 0, 0], ["Te", "3a", 0, 0, 0.4745]], "relaxed_in": "vdW-DF-cx", "starting_structure": "a calculated one from the Materials Project", "before_relaxation": {"space_group": "R3m", "cell": {"a": 4.189, "c": 11.037}, "sites": [["Ge", "3a", 0, 0, 0], ["Te", "3a", 0, 0, 0.4634]]}}, "notes_on_the_results": {"notes": ["Relaxed GeTe: space group R3m, 2 atoms in the primitive cell, 26.64 Å³ per atom, 6.24 g/cm³", "Neighbours: Ge has 6 Te (3 at 2.84 and 3 at 3.15 Å). Te has 6 Ge (3 at 2.84 and 3 at 3.15 Å).", "Formation energy: −0.104 eV per atom, from Ge (space group Fd-3m) and trigonal Te (space group P3_121).", "Magnetism: no moments survive from a start with parallel spins.", "Band gap (vdW-DF-cx): 0.45 eV, indirect, from a point near k = (0.18, 0, 0.72) to the zone-boundary point k = (0.5, 0, 0.5). The least direct gap is 0.59 eV, at the zone-boundary point k = (0.5, 0, 0.5). Spin–orbit coupling, which is left out, may narrow or close this gap. In our tests on 257 tellurides, pooled over methods from PBE and r²SCAN to hybrids and G₀W₀, it took 0.2 eV off the gap in the median, and up to 0.6. Here k is in the reciprocal axes of the conventional cell."]}, "run_times": {"this_calculation": ["VASP, vdW-DF-cx single point (2 atoms, 108 k-points, spin-polarised, light settings): 16 s on 16 vCPUs (Intel Xeon).", "The learned potential PET-OMat, finite-difference Hessian to precondition DFT's relaxation, 2 runs (2 atoms): 9 to 12 s each on 4 vCPUs (Intel Xeon).", "VASP, vdW-DF-cx relaxation, 2 runs (2 atoms): 38 s (108 k-points, 5 steps) and 51 s (7×7×7 k-mesh, 4 steps) on 16 vCPUs.", "VASP, vdW-DF-cx single point with band energies, 2 runs (2 atoms, 7×7×7 k-mesh): 17 s (bands at 26 k-points) and 52 s (bands at 338 k-points) on 16 vCPUs (Intel Xeon).", "Together these used 48 vCPU-minutes."]}}